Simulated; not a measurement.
{"formula": "Pt2ZrO6", "space_group": "P-31m", "property": "band gap", "method": {"name": "HSE06, without phonons or spin–orbit coupling, but for the values that name the coupling", "program": "dft", "known_error": "We have no test on such crystals, and in our tests on nine compounds of Pd, Pt or Ir without moments, none an oxide, fluoride or chloride, HSE06 missed the measured gap by 0.3 eV on average, either way."}, "notes": ["If this gap lies between the filled and the empty d levels of Pt, excitations within that shell can absorb light far below it.", "HSE06's band edges were sought on its k-mesh, at points where the ground state's bands lie at or near their edges, and where its own levels pointed to a narrower gap. So a place that symmetry doesn't fix is usually taken from those bands, and is only rough.", "The change that spin–orbit coupling makes to the gap is from HSE06 made self-consistent with it.", "Coordinates of k are in the reciprocal axes of the conventional cell."], "structure": {"cell": {"a": 5.198, "c": 4.426}, "sites": [["Pt", "2c", "1/3", "2/3", 0], ["Zr", "1b", 0, 0, 0.5], ["O", "6k", 0.3406, 0, 0.2365]], "relaxed_in": "r²SCAN", "starting_structure": "a calculated one from the Alexandria database"}, "values": {"band_gap_eV": 3.13, "gap_type": "indirect", "valence_top_at": "near k = (0.46, −0.21, 0.37)", "conduction_bottom_at": "Γ", "least_direct_gap_eV": 3.25, "least_direct_gap_at": "Γ", "band_gap_with_spin_orbit_eV": 3.03, "gap_type_with_spin_orbit": "direct, or nearly so", "least_direct_gap_with_spin_orbit_eV": 3.03}, "ground_state": {"method": "r²SCAN", "program": "dft", "energy_above_hull_meV_per_atom": 68, "band_gap_eV": 1.91, "band_gap_with_spin_orbit_eV": 1.74, "magnetic_order": "none"}, "run_times": {"this_property": ["HSE06 single point with band energies, 2 runs (9 atoms): 8 s (4×4×4 k-mesh, bands at 1 k-point) and 15 s (96 k-points, bands at 2 k-points) on 16 vCPUs (AMD EPYC).", "HSE06+SOC single point with band energies (9 atoms, 4×4×4 k-mesh, bands at 1 k-point): 37 s on 16 vCPUs (AMD EPYC).", "Together these used 16 vCPU-minutes."]}}